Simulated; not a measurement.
{"formula": "Sc5PSe4", "space_group": "I4/m", "property": "relaxed structure and formation energy", "method": {"name": "r²SCAN", "program": "dft", "known_error": "On compounds other than oxides and halides in our tests, it missed measured formation enthalpies by 0.06 eV per atom and volumes by 1.6% on average. Its competing phases and elements may have used any of our builds. Put on one zero, their energies agreed within 0.13 meV per atom in nine of ten, but about one magnetic run in fifty ended in another state."}, "notes": ["A learned potential took the relaxation's first steps, and DFT finished it. No distortion of lower symmetry was looked for, except any that an order of spins or orbitals brings, so the crystal may be unstable against one.", "The hull is built from a list of measured and predicted phases of these elements, in the same method. Most of those were relaxed by a learned potential and then loosely by DFT, which in a few left the potential's cell as it was.", "In our tests the cohesive energies of 22 transition metals missed by 0.4 eV per atom on average, and a compound carries its elements' errors in proportion.", "The states at the Fermi level are averaged over about 0.1 eV.", "A label such as Sc1 counts that element's sites, in the structure's order.", "The formation energy is relative to hcp Sc (ferromagnetic in r²SCAN, unlike the real metal; the moments lower that metal by about 40 meV per Sc atom), black P (measured enthalpies usually start from red P or else from white P, which lies higher) and trigonal Se.", "Our list of phases has no other structure of this formula, so none was compared."], "structure": {"cell": {"a": 8.632, "c": 5.414}, "sites": [["Sc", "2a", 0, 0, 0], ["Sc", "8h", 0.224, 0.4076, 0], ["P", "2b", 0, 0, 0.5], ["Se", "8h", 0.0957, 0.6969, 0]], "relaxed_in": "r²SCAN", "before_relaxation": {"source": "a calculated one from the Alexandria database", "space_group": "I4/m", "cell": {"a": 8.648, "c": 5.418}, "sites": [["Sc", "2a", 0, 0, 0], ["Sc", "8h", 0.2225, 0.4058, 0], ["P", "2b", 0, 0, 0.5], ["Se", "8h", 0.0948, 0.6964, 0]]}}, "values": {"formation_energy_eV_per_atom": -1.839, "energy_above_hull_meV_per_atom": 13, "cohesive_energy_eV_per_atom": 5.2, "band_gap_eV": 0.0, "states_at_fermi_level_per_eV_per_atom": 0.51, "unenhanced_sommerfeld_coefficient_mJ_per_K2_per_mol_of_atoms": 1.21, "density_g_per_cm3": 4.71, "volume_Å3_per_atom": 20.17, "magnetic_order": "none", "dimensions_of_bonding": 3, "is_polar": false, "nearest_neighbours_Å": {"Sc–P": 2.51, "Sc–Se": 2.72}, "neighbours": {"Sc1": "2 P at 2.71 Å, 4 Se at 2.74 Å and 8 Sc at 3.69 Å [ScP₂Se₄ octahedron]", "Sc2": "1 P at 2.51 Å, 5 Se at 2.72 to 2.90 Å and 4 Sc (2 at 3.55 and 2 at 3.69 Å) [ScPSe₅ octahedron, angles 84 to 95°]", "P": "6 Sc (4 at 2.51 and 2 at 2.71 Å)", "Se": "6 Sc at 2.72 to 2.90 Å"}, "lowest_mixture_of_other_formulas": [{"formula": "Sc6PSe5", "space_group": "C2/m", "share_of_atoms": 0.9, "formation_energy_eV_per_atom": -1.851, "structure_is_from": "Alexandria"}, {"formula": "Sc2PSe", "space_group": "P6_3/mmc", "share_of_atoms": 0.1, "formation_energy_eV_per_atom": -1.861, "structure_is_by_analogy": true}], "energy_above_that_mixture_meV_per_atom": 13}, "notes_on_the_results": {"notes": ["Through its 2 P and 4 Se, Sc1 shares edges with 12 Sc, and corners with 6 Sc (Sc–P/Se–Sc 174 to 180°). Through its 1 P and 5 Se, Sc2 shares edges with 12 Sc, and corners with 6 Sc (Sc–P/Se–Sc 170 to 180°).", "The relaxed crystal is itself among the listed phases, one from Alexandria.", "No lower state came from starting with parallel or opposed spins. The relaxation ended with a net 0.25 μB in its cell of 10 atoms, which counts as only a trace, so the final run had no spin."]}, "run_times": {"relaxation_and_ground_state": ["The learned potential PET-MAD, first guess at the structure, which DFT may not use (10 atoms): 17 s on 4 vCPUs (Intel Xeon).", "r²SCAN single point, 9 runs: from 5 s (10 atoms, 160 k-points, light settings) to 65 s (20 atoms, 80 k-points, spin-polarised, light settings) on 4 vCPUs, summing to 3.3 min.", "r²SCAN single point, 3 runs (spin-polarised, light settings): from 6 s (10 atoms, 160 k-points) to 42 s (20 atoms, 96 k-points) on 16 vCPUs, summing to 82 s.", "r²SCAN single point (20 atoms, 80 k-points, spin-polarised, light settings): 4 s on one H100 GPU.", "r²SCAN relaxation (10 atoms, 180 k-points, spin-polarised, 6 steps): 31 s on 4 vCPUs (Intel Xeon 6975P-C).", "r²SCAN single point with band energies (10 atoms, 256 k-points, bands at 191 k-points): 14 s on 4 vCPUs (AMD EPYC 9R05).", "Together these used 39 vCPU-minutes and 4 s of an H100."]}}